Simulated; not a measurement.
{"formula": "ZnS", "space_group": "P3m1", "property": "Bader charges", "method": {"name": "r²SCAN, with Bader's analysis of the density", "program": "our DFT code", "known_error": "In our tests on over 100 crystals, our DFT code's and VASP's mean charges of an element differed by 0.01 e in the median, and by about 0.3 e at most, in perchlorates, where our DFT code's match a calculation with all the electrons."}, "notes": ["A Bader charge is not an oxidation state: in a salt it's usually smaller, and in an alloy it also counts how the atoms share the space.", "Our own script averages the atoms' charges, and gives any maximum of the density on a bond between two like atoms of a non-metal or metalloid to those atoms.", "The remaining notes are on the crystal's structure and ground state.", "The gap in r²SCAN is typically 20 to 30% too narrow, by our tests."], "values": {"mean_charges_e": {"Zn": 0.97, "S": -0.97}, "mean_basin_volumes_Å3": {"Zn": 13.1, "S": 26.0}}, "structure": {"cell": {"a": 3.81, "c": 62.288}, "sites": [["Zn", "1a", 0, 0, 0], ["Zn", "1a", 0, 0, 0.1001], ["Zn", "1a", 0, 0, 0.2001], ["Zn", "1a", 0, 0, 0.3002], ["Zn", "1a", 0, 0, 0.5001], ["Zn", "1a", 0, 0, 0.6501], ["Zn", "1a", 0, 0, 0.8], ["Zn", "1b", "1/3", "2/3", 0.1501], ["Zn", "1b", "1/3", "2/3", 0.3501], ["Zn", "1b", "1/3", "2/3", 0.4502], ["Zn", "1b", "1/3", "2/3", 0.6001], ["Zn", "1b", "1/3", "2/3", 0.7001], ["Zn", "1b", "1/3", "2/3", 0.85], ["Zn", "1b", "1/3", "2/3", 0.9501], ["Zn", "1c", "2/3", "1/3", 0.05], ["Zn", "1c", "2/3", "1/3", 0.2501], ["Zn", "1c", "2/3", "1/3", 0.4002], ["Zn", "1c", "2/3", "1/3", 0.5501], ["Zn", "1c", "2/3", "1/3", 0.7501], ["Zn", "1c", "2/3", "1/3", 0.9], ["S", "1a", 0, 0, 0.0375], ["S", "1a", 0, 0, 0.1375], ["S", "1a", 0, 0, 0.2376], ["S", "1a", 0, 0, 0.3376], ["S", "1a", 0, 0, 0.5376], ["S", "1a", 0, 0, 0.6876], ["S", "1a", 0, 0, 0.8375], ["S", "1b", "1/3", "2/3", 0.1876], ["S", "1b", "1/3", "2/3", 0.3876], ["S", "1b", "1/3", "2/3", 0.4876], ["S", "1b", "1/3", "2/3", 0.6375], ["S", "1b", "1/3", "2/3", 0.7376], ["S", "1b", "1/3", "2/3", 0.8875], ["S", "1b", "1/3", "2/3", 0.9875], ["S", "1c", "2/3", "1/3", 0.0876], ["S", "1c", "2/3", "1/3", 0.2877], ["S", "1c", "2/3", "1/3", 0.4377], ["S", "1c", "2/3", "1/3", 0.5876], ["S", "1c", "2/3", "1/3", 0.7875], ["S", "1c", "2/3", "1/3", 0.9375]], "relaxed_in": "r²SCAN", "starting_structure": "a calculated one from the Materials Project"}, "ground_state": {"method": "r²SCAN", "program": "our DFT code", "energy_above_hull_meV_per_atom": 0, "magnetic_order": "none"}, "run_times": {"this_property": ["Our DFT code, r²SCAN single point with Bader charges (40 atoms, 100 k-points): 43 s on 16 vCPUs (AMD EPYC)."]}}